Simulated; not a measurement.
{"formula": "La2Pt8B", "space_group": "Amm2", "property": "optical response and colour of a metal", "method": {"name": "r²SCAN", "program": "dft", "known_error": "In our tests on 21 metals, its reflectance near 633 nm missed the measured one by 4 percentage points in the median, but by 19 to 28 in copper, TiN and AuAl₂, and in an earlier test by 38 in VN."}, "notes": ["The spectrum is that of independent particles, without local fields or spin–orbit coupling. The free electrons' damping isn't calculated, but taken as 0.1 eV. The transitions between bands are smeared by 0.1 eV, and their lifetimes, which would smooth peaks and dips, are left out.", "A reflectance is a flat surface's at normal incidence, and the colour is that of its mirror reflection in daylight. They and ε are means over polarisations. The film is free-standing and has that mean ε, and the sunlight is AM1.5G. The sphere is far smaller than the wavelength, and a value for a range is a mean over photon energy.", "r²SCAN misplaces the f levels of La, so the transitions from or to them are unreliable.", "The lowest plasmon is taken as the first energy at which ε₁ rises through zero with an ε₂ under 2, or under 5 if that zero is sharp. The strongest peak of energy loss can lie far higher. Over 8 eV ε₁ often grazes zero, so the plasmon can be many eV wide, and another zero could have counted. Its energy hasn't been tested against measurement."], "structure": {"cell": {"a": 4.257, "b": 17.209, "c": 5.391}, "sites": [["La", "4d", 0, 0.1199, 0], ["Pt", "2a", 0, 0, 0.4625], ["Pt", "2b", 0.5, 0, 0.8762], ["Pt", "4d", 0, 0.1975, 0.4994], ["Pt", "4e", 0.5, 0.1034, 0.4751], ["Pt", "4e", 0.5, 0.2506, 0.2485], ["B", "2b", 0.5, 0, 0.2659]], "relaxed_in": "r²SCAN", "starting_structure": "a calculated one, made by putting other elements into a structure from the Materials Project or the Crystallography Open Database and relaxing it with the learned potential PET-OMat"}, "values": {"unscreened_plasma_energy_of_free_electrons_eV": 3.36, "least_unscreened_plasma_energy_over_polarisations_eV": 2.5, "polarisation_of_plasmon_and_onset": "along a", "lowest_plasmon_eV": 13.13, "interband_onset_eV": null, "reflectance_percent": {"450 nm": 54, "550 nm": 59, "633 nm": 62, "650 nm": 62}, "permittivity_at_633_nm": {"ε1": -3.9, "ε2": 28}, "interband_ε2": {"0.5 eV": 77, "0.75 eV": 45, "1 eV": 39, "1.25 eV": 31, "1.5 eV": 32, "2 eV": 27, "3 eV": 15, "5 eV": 7.6}, "plasmonic_quality_−ε1/ε2_at_633_nm": 0.14, "colour_CIELAB": {"L*": 82, "a*": 1, "b*": 5, "C*": 5}, "sunlight_absorbed_by_an_opaque_piece_percent": 39, "daylight_through_a_10_nm_film_percent": 19, "width_of_hyperbolic_range_eV": 0.0, "absorption_of_a_small_sphere_in_water_um2_per_um3": {"400 to 700 nm": 14, "700 to 1350 nm": 4.0}, "mean_interband_ε2_from_800_to_2500_nm": 41}, "ground_state": {"method": "r²SCAN", "program": "dft", "energy_above_hull_meV_per_atom": 0, "magnetic_order": "none"}, "notes_on_the_results": {"notes": ["The free electrons' plasma energy is 3.36 eV (4.4 along a, 2.5 along b and 2.9 along c). The plasmon is given for light polarised along a, where the crystal conducts best. That polarisation's ε₁ first rises through zero at 6.96 eV, but with an ε₂ of 4.2 that is too damped to count as a plasmon. With such a loss a zero counts only if its width is under a fifth of its energy, and this one's width is 6.95 eV. The lowest zero that is sharp, or has little loss, is the plasmon at 13.13 eV.", "For light polarised along a, the ε₂ of the transitions between bands is already over 1 at 0.3 eV, the lowest energy that is looked at, so no onset is given. A clear window, in which it stays under 1 just above the plasmon, is looked for only where the plasmon lies under 5 eV.", "At 633 nm, by axis, ε is −8.8 + 25i along a, 0.18 + 30i along b and −3.1 + 28i along c. Depending on the polarisation, it reflects 65% along a, 60% along b and 61% along c, a contrast of 5 points.", "The absorption of a small sphere of it in water has no strong, clear peak between 0.5 and 5 eV, but rises to 68 μm² per μm³ by 5 eV. The sphere's plasmon needs ε₁ near −3.5 and a small ε₂.", "From 0.68 eV to 1.96 eV, ε₁ is negative for one polarisation and positive for another, and that is the widest of several such stretches. But to count as hyperbolic it has to be larger in size than ε₂ in both, and no such range is 0.05 eV wide. Within that stretch it comes nearest at 1.28 eV, where ε is −10 + 35i along a, 7.2 + 32i along b and 9.5 + 26i along c."]}, "run_times": {"this_property": ["r²SCAN single point with independent-particle optics (11 atoms, 320 k-points, 160-point k-mesh for the optics, 209 bands, k·p interpolation between the k-points): 3.5 min on 4 vCPUs (AMD EPYC)."]}}